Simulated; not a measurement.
{"formula": "Ho", "space_group": "P6_3/mmc", "property": "electric field gradients and quadrupole couplings", "method": {"name": "r²SCAN", "program": "our DFT code", "known_error": "In our tests on 74 crystals, none a known magnet or with a U, 83 quadrupole couplings lay typically 10% from the measured ones, but small ones can be far off, and in four salts with nearly degenerate d orbitals Fe's Mössbauer splittings were mostly 1.6 to 3 times too large."}, "notes": ["The gradients are for atoms at rest. Vzz is the tensor's principal value of largest size, in 10²¹ V/m², and η its asymmetry.", "The gradients are those of the magnetic state, whose order, uneven filling of the orbitals or slight distortion can give a site a gradient or an asymmetry that the structure's symmetry forbids.", "In our tests on five metals of lanthanides with 4f in the core, each relaxed in both codes, our DFT code's and VASP's gradients at atoms other than the lanthanide and Pt differed by up to a quarter, and small ones and their asymmetries by more.", "The remaining notes are on the crystal's structure and ground state.", "Ho is calculated as trivalent, with its 4f electrons held in the core, so their moment and levels are left out. Its PAW file is pslibrary's, regenerated with an added f projector that was set by agreement with VASP.", "r²SCAN can give a metal moments that are too large, or that the real one lacks, and can choose the wrong order."], "caution": "The crystal's structure or ground state is in some doubt; see the notes after the results.", "structure": {"cell": {"a": 3.577, "c": 5.72}, "sites": [["Ho", "2c", "1/3", "2/3", 0.25]], "relaxed_in": "r²SCAN", "starting_structure": "a measured one from the Crystallography Open Database"}, "values": {"sites": null}, "ground_state": {"method": "r²SCAN", "program": "our DFT code", "energy_above_hull_meV_per_atom": 0, "magnetic_order_without_4f_moments": "ferromagnetic", "kind_of_order_is_decided_in_this_method": false}, "notes_on_the_results": {"notes": ["At Ho, Vzz = +3.89 along c and η = 0.", "Nothing at Ho counts as a value, since the 4f electrons are frozen as a round shell, which leaves out their own gradient.", "The remaining notes are on the crystal's structure and ground state.", "The magnetic order is undecided, since the lowest states are too close to rank with confidence."]}, "run_times": {"this_property": ["Our DFT code, r²SCAN single point with electric field gradients (2 atoms, 19,220 k-points, spin-polarised): 25 s on 16 vCPUs (AMD EPYC).", "Our DFT code, r²SCAN single point with electric field gradients (2 atoms, 7,406 k-points, spin-polarised): 47 s on 4 vCPUs (AMD EPYC).", "Together these used 9.8 vCPU-minutes."]}}